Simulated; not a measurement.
{"material": "amorphous Ti₄₇Zn₃₄Nb₁₉ oxide", "family": "optical oxide films and glasses", "design": {"base": "Ti", "second": "Zn", "second_percent": 34, "third": "Nb", "third_percent": 19, "fourth": null, "fourth_percent": 0}, "nominal_atomic_percent": {"Nb": 6.9, "O": 63.7, "Ti": 17.06, "Zn": 12.34}, "method": "One cell of this glass, which learned potentials quenched from the melt and DFT then relaxed. One cell's values scatter about the glass's. Springs kept the hot anions from pairing. So fast a quench leaves more disorder than a real glass has, and the composition may really crystallise or unmix. VASP then calculated the cells in r²SCAN+rVV10 at one k-point, without spin. A learned potential proposes how the ions follow a strain or a field, and directions in which it slides are pinned. That can leave one cell's modulus a fifth too high. The moduli are Voigt's averages, an upper bound. Neighbours are counted within 1.32 times the cation's usual distance to its three nearest anions, and their means are over the cations. The mean bond length averages each kind of bond's median. The formation energy is from the elements' crystals and molecules, with no correction. The electrons' responses are plain r²SCAN's. The spectrum is of independent electrons on a finer mesh, with the empty bands raised by HSE06's shift. Tauc's line is fitted where α is 30,000 to 200,000 per cm, and no gap is given where it ends well below the cells' lowest transitions. The index is at 633 nm, from ε∞ in a finite field, with that spectrum's dispersion.", "check_against_measurements": {"summary": "Against measurements on dense films and bulk glasses of oxides and oxynitrides, this method's mean error, and its root-mean-square error in a change, were: density 1% low and 5% (45 cases); Young's modulus 18% low and 21% (29 cases); index 1% high and 3% (34 cases); dielectric constant κ 3% low and 37% (76 cases); Tauc gap 13% low and 23% (31 cases, and 1 with no value). Over amorphous materials of all sorts, they were 1% high and 2% for 50 bond lengths, and 1% high and 13% for 53 coordination numbers. No formation energy or thermal conductivity was compared.", "properties": {"density": {"bar": "met", "least_change_taken_as_resolved": "12%"}, "Young's modulus": {"bar": "missed, with an error in a change of 21% (23% among films), against a bar of 11% and 64% for predicting no change", "least_change_taken_as_resolved": "26%"}, "refractive index": {"bar": "missed, with an error in a change of 4.1% among films, against a bar of 3.5% and 19% for predicting no change", "least_change_taken_as_resolved": "7%"}, "dielectric constant κ": {"bar": "missed, with an error in a change of 37% (45% among films), against a bar of 15% and 90% for predicting no change", "least_change_taken_as_resolved": "57%"}, "Tauc gap": {"bar": "missed, with an error in a change of 23%, against a bar of 9% and 39% for predicting no change", "least_change_taken_as_resolved": "26%"}, "mean bond length": {"bar": "missed, with an error in a change of 2.7% among films, against a bar of 2% and 22% for predicting no change", "least_change_taken_as_resolved": "4%"}, "mean coordination number": {"bar": "missed, with an error in a change of 13% (15% among films), against a bar of 10% and 69% for predicting no change", "least_change_taken_as_resolved": "17%"}}}, "atoms_in_the_cell": {"Nb": 8, "O": 64, "Ti": 16, "Zn": 12}, "density_g_per_cm3": 4.697, "youngs_modulus_gpa": 104.56, "mean_coordination": 5.333, "mean_bond_length_angstrom": 1.969, "formation_energy_ev_per_atom": -2.768, "bulk_modulus_gpa": 86.505, "shear_modulus_gpa": 40.26, "failures": [], "structure_from_the_learned_potential": {"cubic_cell_side_angstrom": 10.577, "positions_angstrom": {"Nb": [[4.288, 9.296, 4.638], [5.199, 2.997, 5.352], [1.968, 1.327, 4.794], [6.44, 0.77, 10.012], [8.516, 3.034, 7.417], [5.836, 8.672, 1.193], [4.335, 5.1, 1.223], [8.797, 9.692, 8.731]], "O": [[5.147, 7.881, 10.147], [7.173, 3.235, 8.81], [6.257, 4.546, 1.481], [0.891, 4.408, 7.067], [9.804, 5.939, 4.835], [5.776, 1.207, 6.07], [7.98, 7.816, 8.708], [3.308, 4.692, 2.656], [9.448, 3.558, 5.677], [1.985, 7.096, 3.035], [8.765, 1.85, 2.839], [4.607, 4.795, 4.871], [6.739, 2.182, 0.676], [0.095, 0.352, 5.192], [3.117, 6.217, 0.298], [8.302, 5.24, 7.243], [8.39, 0.738, 9.584], [6.057, 9.113, 5.329], [7.778, 4.49, 3.465], [10.292, 6.898, 1.605], [8.566, 9.314, 6.783], [0.111, 5.639, 9.442], [7.345, 9.419, 0.261], [0.043, 4.188, 3.227], [0.025, 10.088, 8.015], [7.457, 7.976, 2.317], [8.295, 1.322, 6.822], [1.438, 8.58, 5.914], [2.957, 1.167, 1.64], [9.66, 8.651, 4.438], [5.286, 4.961, 9.694], [3.071, 5.011, 8.472], [8.806, 3.694, 1.037], [0.96, 0.824, 0.158], [1.865, 9.088, 0.758], [9.947, 2.8, 8.458], [4.08, 7.471, 4.747], [0.995, 3.452, 0.836], [5.173, 10.463, 0.559], [2.652, 10.15, 8.813], [2.537, 2.487, 9.059], [2.431, 10.076, 3.667], [5.122, 6.845, 1.989], [10.242, 9.863, 2.232], [3.862, 3.372, 0.367], [3.83, 1.512, 4.457], [0.69, 1.432, 3.016], [10.001, 8.887, 10.049], [10.441, 7.066, 7.427], [7.91, 10.568, 4.41], [8.144, 5.624, 10.056], [6.865, 3.64, 5.84], [5.084, 9.652, 2.863], [4.313, 3.156, 7.046], [5.886, 2.4, 3.358], [3.832, 9.945, 6.319], [5.037, 1.623, 9.029], [6.628, 10.134, 8.233], [2.429, 7.387, 8.574], [1.873, 5.777, 5.291], [1.723, 3.134, 4.758], [7.069, 6.571, 4.906], [2.047, 1.307, 6.656], [5.035, 6.973, 7.583]], "Ti": [[10.298, 2.926, 2.138], [1.128, 9.919, 9.715], [9.034, 6.372, 8.451], [3.036, 6.024, 4.028], [7.181, 4.182, 10.371], [0.49, 4.468, 5.188], [1.222, 5.928, 8.063], [1.583, 10.429, 2.018], [8.241, 5.096, 5.2], [9.572, 0.242, 3.664], [10.43, 9.245, 6.083], [7.335, 2.993, 2.438], [4.178, 3.497, 8.878], [7.11, 0.037, 6.158], [2.255, 2.319, 0.318], [4.015, 6.526, 9.077]], "Zn": [[1.629, 7.194, 1.12], [6.809, 6.141, 2.837], [0.083, 7.201, 3.567], [2.606, 8.85, 7.353], [6.119, 8.301, 8.41], [9.143, 8.499, 1.221], [5.407, 6.301, 5.86], [3.781, 0.855, 7.683], [9.902, 5.297, 0.652], [7.684, 8.433, 4.314], [1.112, 2.578, 7.751], [4.676, 1.069, 2.515]]}}, "structure_relaxed_by_dft": {"cubic_cell_side_angstrom": 10.546, "positions_angstrom": {"Nb": [[4.239, 9.247, 4.64], [5.147, 2.958, 5.325], [1.93, 1.29, 4.824], [6.435, 0.766, 9.988], [8.45, 3.033, 7.4], [5.825, 8.655, 1.201], [4.326, 5.121, 1.238], [8.8, 9.698, 8.695]], "O": [[5.126, 7.898, 10.116], [7.053, 3.259, 8.729], [6.263, 4.57, 1.462], [0.842, 4.331, 7.078], [9.765, 5.885, 4.838], [5.79, 1.223, 6.052], [7.979, 7.817, 8.671], [3.324, 4.7, 2.684], [9.407, 3.509, 5.664], [1.925, 6.985, 3.071], [8.755, 1.844, 2.856], [4.546, 4.76, 4.923], [6.749, 2.226, 0.651], [0.092, 0.265, 5.173], [3.102, 6.22, 0.293], [8.288, 5.244, 7.203], [8.389, 0.77, 9.558], [6.012, 9.075, 5.374], [7.786, 4.457, 3.438], [10.247, 6.821, 1.533], [8.546, 9.298, 6.752], [0.176, 5.723, 9.299], [7.327, 9.41, 0.234], [0.087, 4.193, 3.229], [0.066, 10.05, 7.987], [7.455, 7.961, 2.288], [8.301, 1.306, 6.814], [1.532, 8.572, 5.827], [2.946, 1.185, 1.641], [9.627, 8.545, 4.428], [5.259, 4.974, 9.675], [3.06, 5.014, 8.416], [8.797, 3.68, 1.044], [0.956, 0.823, 0.163], [1.885, 9.06, 0.773], [9.834, 2.872, 8.527], [4.053, 7.41, 4.754], [0.964, 3.487, 0.817], [5.191, 10.482, 0.65], [2.694, 10.146, 8.819], [2.524, 2.486, 9.046], [2.444, 10.045, 3.648], [5.119, 6.851, 1.987], [10.225, 9.81, 2.234], [3.849, 3.387, 0.374], [3.801, 1.544, 4.456], [0.686, 1.423, 3.019], [9.991, 8.867, 10.01], [10.397, 7.139, 7.286], [7.87, 10.498, 4.374], [8.185, 5.567, 9.971], [6.826, 3.646, 5.821], [5.078, 9.591, 2.906], [4.263, 3.069, 7.044], [5.871, 2.391, 3.341], [3.794, 10.017, 6.271], [5.018, 1.619, 9.05], [6.626, 10.129, 8.22], [2.425, 7.393, 8.491], [1.847, 5.768, 5.445], [1.698, 3.104, 4.77], [7.036, 6.539, 4.856], [1.96, 1.316, 6.679], [5.033, 6.956, 7.564]], "Ti": [[10.273, 2.927, 2.154], [1.154, 9.885, 9.692], [9.042, 6.384, 8.39], [2.982, 5.971, 4.113], [7.154, 4.17, 10.316], [0.46, 4.422, 5.203], [1.262, 5.941, 7.863], [1.58, 10.41, 2.012], [8.175, 5.059, 5.178], [9.553, 0.22, 3.666], [10.421, 9.035, 6.065], [7.328, 2.966, 2.412], [4.172, 3.505, 8.861], [7.103, 0.025, 6.133], [2.251, 2.342, 0.33], [3.988, 6.532, 9.043]], "Zn": [[1.619, 7.169, 1.139], [6.859, 6.112, 2.768], [10.542, 7.083, 3.486], [2.601, 8.906, 7.335], [6.112, 8.29, 8.374], [9.125, 8.459, 1.191], [5.402, 6.277, 5.85], [3.763, 0.929, 7.667], [9.982, 5.197, 0.525], [7.631, 8.403, 4.318], [1.018, 2.532, 7.825], [4.665, 1.051, 2.513]]}}, "run_times": ["melt and quench on the learned potential PET-MAD-S 1.6, 6 runs (96 to 100 atoms): 3,799 to 6,730 s each on 4 vCPUs (AMD EPYC, Intel Xeon).", "r²SCAN+rVV10 relaxation in VASP, 6 runs (96 to 100 atoms): 653 to 6,330 s each on 16 vCPUs (AMD EPYC, Intel Xeon).", "r²SCAN response to a field in VASP, 4 runs (96 to 100 atoms): 1,853 to 3,252 s each on 16 vCPUs (AMD EPYC, Intel Xeon).", "r²SCAN+rVV10 force constants in VASP, 4 runs (96 to 100 atoms): 1,190 to 1,675 s each on 16 vCPUs (AMD EPYC, Intel Xeon).", "r²SCAN+rVV10 elastic constants in VASP, 6 runs (96 to 100 atoms): 1,774 to 3,761 s each on 16 vCPUs (AMD EPYC, Intel Xeon).", "HSE06 levels in VASP, 4 runs (96 to 100 atoms): 187 to 382 s each on 16 vCPUs (AMD EPYC, Intel Xeon).", "r²SCAN optical spectrum in VASP, 4 runs (96 to 100 atoms): 578 to 709 s each on 16 vCPUs (Intel Xeon)."]}